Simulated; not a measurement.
{"series": "Capture at the levels of Mg_In–v_In in bixbyite In₂O₃", "what_changes": "the charge", "about": "These values are gathered from the members' own records, and the series may have further members that aren't given here. A pair of members is compared in the methods that have both. The methods disagree on it if two put it in opposite orders, each by more than any stated margin, and it's otherwise too close to tell if one is within that margin. Signs are counted likewise. A percentage is null where the mean size is within the margin. Agreement between methods doesn't show that they're right.", "quantities": [{"quantity": "the level above the valence band, in eV", "methods_and_checks": ["DFT, in supercells of 120 to 224 sites, with the screened hybrid HSE06, r²SCAN with 1/ε∞ of exact exchange (DD-r²SCAN), the middle-range hybrid HISS and plain r²SCAN. Each has its own band edges and its own curves, along the line between the two charges' minima. A small v is a vacancy. HSE06's levels passed their lab check, missing 55 measured ones, mostly in Si, Ge and GaN, by 0.13 eV on average (10% of the gap), while HISS's and r²SCAN's failed it. HSE06's differences within a host missed by 0.14 eV, nearly their own mean size, its only three in oxides were about 0.4 eV too shallow, and no gate oxide or silicon nitride was checked."], "members": [{"member": "(+2/+1)", "note": "It lies on site 1 of In's 2 kinds (6 O at a mean 2.18 Å in the crystal) and site 2 of In's 2 kinds (6 O at a mean 2.19 Å in the crystal). Its own record has further notes. It's outside the gap in r²SCAN. The search for starts, in HSE06 or r²SCAN, met a state well under its own lowest Mg_In–v_In(+2), at this charge or another, in which the host had rearranged further or another defect had formed. That state wasn't taken as a start.", "HSE06": 0.44, "DD-r²SCAN": 1.01, "HISS": 0.97, "r²SCAN": -0.18}, {"member": "(+1/0)", "note": "It lies on site 1 of In's 2 kinds (6 O at a mean 2.18 Å in the crystal) and site 2 of In's 2 kinds (6 O at a mean 2.19 Å in the crystal). Its own record has further notes.", "HSE06": 0.74, "DD-r²SCAN": 1.31, "HISS": 1.24, "r²SCAN": 0.25}, {"member": "(0/-1)", "note": "It lies on site 1 of In's 2 kinds (6 O at a mean 2.18 Å in the crystal) and site 2 of In's 2 kinds (6 O at a mean 2.19 Å in the crystal). Its own record has further notes.", "HSE06": 1.59, "DD-r²SCAN": 2.04, "HISS": 1.99, "r²SCAN": 0.85}], "agreement": {"margin": 0.03, "all methods": {"on_each_pair's_order": {"agree": 3, "disagree": 0}}, "DD-r²SCAN against HSE06": {"on_each_member's_sign": {"agree": 3, "disagree": 0}, "on_each_pair's_order": {"agree": 3, "disagree": 0}, "mean_difference": 0.53, "mean_absolute_difference_as_percent_of_the_mean_size": 57.4, "mean_absolute_difference_in_changes_between_members_as_percent_of_their_mean_size": 10.4}, "HISS against HSE06": {"on_each_member's_sign": {"agree": 3, "disagree": 0}, "on_each_pair's_order": {"agree": 3, "disagree": 0}, "mean_difference": 0.477, "mean_absolute_difference_as_percent_of_the_mean_size": 51.6, "mean_absolute_difference_in_changes_between_members_as_percent_of_their_mean_size": 11.3}, "r²SCAN against HSE06": {"on_each_pair's_order": {"agree": 3, "disagree": 0}, "mean_difference": -0.617, "mean_absolute_difference_as_percent_of_the_mean_size": 66.8, "mean_absolute_difference_in_changes_between_members_as_percent_of_their_mean_size": 21.7}}}, {"quantity": "the mean of the two charges' relaxation energies, in eV", "methods_and_checks": ["DFT, in supercells of 120 to 224 sites, with the screened hybrid HSE06, r²SCAN with 1/ε∞ of exact exchange (DD-r²SCAN), the middle-range hybrid HISS and plain r²SCAN. Each has its own band edges and its own curves, along the line between the two charges' minima. A small v is a vacancy. These missed their lab check: 20 in HSE06, mostly in GaN, were too large by 0.17 eV on average (53% of their mean), as an offset and not a factor, though changes within a host were good to 28%."], "members": [{"member": "(+2/+1)", "note": "It lies on site 1 of In's 2 kinds (6 O at a mean 2.18 Å in the crystal) and site 2 of In's 2 kinds (6 O at a mean 2.19 Å in the crystal). Its own record has further notes. HSE06's and r²SCAN's rest on an extended curve.", "HSE06": 0.97, "DD-r²SCAN": 1.09, "HISS": 1.21, "r²SCAN": 0.38}, {"member": "(+1/0)", "note": "It lies on site 1 of In's 2 kinds (6 O at a mean 2.18 Å in the crystal) and site 2 of In's 2 kinds (6 O at a mean 2.19 Å in the crystal). Its own record has further notes.", "HSE06": 0.9, "DD-r²SCAN": 1.06, "HISS": 1.21, "r²SCAN": 0.41}, {"member": "(0/-1)", "note": "It lies on site 1 of In's 2 kinds (6 O at a mean 2.18 Å in the crystal) and site 2 of In's 2 kinds (6 O at a mean 2.19 Å in the crystal). Its own record has further notes. HSE06's, DD-r²SCAN's and r²SCAN's rest on an extended curve.", "HSE06": 1.59, "DD-r²SCAN": 1.69, "HISS": 1.79, "r²SCAN": 1.11}], "agreement": {"margin": 0.03, "all methods": {"on_each_member's_sign": {"agree": 3, "disagree": 0}, "on_each_pair's_order": {"disagree": 0}}, "DD-r²SCAN against HSE06": {"on_each_member's_sign": {"agree": 3, "disagree": 0}, "on_each_pair's_order": {"disagree": 0}, "mean_difference": 0.127, "mean_absolute_difference_as_percent_of_the_mean_size": 11.0, "mean_absolute_difference_in_changes_between_members_as_percent_of_their_mean_size": 8.7}, "HISS against HSE06": {"on_each_member's_sign": {"agree": 3, "disagree": 0}, "on_each_pair's_order": {"disagree": 0}, "mean_difference": 0.25, "mean_absolute_difference_as_percent_of_the_mean_size": 21.7, "mean_absolute_difference_in_changes_between_members_as_percent_of_their_mean_size": 15.9}, "r²SCAN against HSE06": {"on_each_member's_sign": {"agree": 3, "disagree": 0}, "on_each_pair's_order": {"disagree": 0}, "mean_difference": -0.52, "mean_absolute_difference_as_percent_of_the_mean_size": 45.1, "mean_absolute_difference_in_changes_between_members_as_percent_of_their_mean_size": 15.9}}}, {"quantity": "the classical barrier to capturing an electron, in eV, where the level is in the gap and the curves give one under 2.5", "methods_and_checks": ["DFT, in supercells of 120 to 224 sites, with the screened hybrid HSE06, r²SCAN with 1/ε∞ of exact exchange (DD-r²SCAN), the middle-range hybrid HISS and plain r²SCAN. Each has its own band edges and its own curves, along the line between the two charges' minima. A small v is a vacancy. These missed their lab check: half of 16 in HSE06 were 0.12 to 2.3 eV where the measured activation energy is under 0.09, so a high one doesn't show that the real capture is slow."], "members": [{"member": "(+2/+1)", "note": "It lies on site 1 of In's 2 kinds (6 O at a mean 2.18 Å in the crystal) and site 2 of In's 2 kinds (6 O at a mean 2.19 Å in the crystal). Its own record has further notes. HSE06's, DD-r²SCAN's and HISS's rest on an extended curve."}, {"member": "(+1/0)", "note": "It lies on site 1 of In's 2 kinds (6 O at a mean 2.18 Å in the crystal) and site 2 of In's 2 kinds (6 O at a mean 2.19 Å in the crystal). Its own record has further notes. DD-r²SCAN's, HISS's and r²SCAN's rest on an extended curve."}, {"member": "(0/-1)", "note": "It lies on site 1 of In's 2 kinds (6 O at a mean 2.18 Å in the crystal) and site 2 of In's 2 kinds (6 O at a mean 2.19 Å in the crystal). Its own record has further notes. DD-r²SCAN's rests on an extended curve.", "DD-r²SCAN": 0.03, "HISS": 0.03, "r²SCAN": 0.09}]}, {"quantity": "the classical barrier to capturing a hole, in eV, where the level is in the gap and the curves give one under 2.5", "methods_and_checks": ["DFT, in supercells of 120 to 224 sites, with the screened hybrid HSE06, r²SCAN with 1/ε∞ of exact exchange (DD-r²SCAN), the middle-range hybrid HISS and plain r²SCAN. Each has its own band edges and its own curves, along the line between the two charges' minima. A small v is a vacancy. These missed their lab check: half of 16 in HSE06 were 0.12 to 2.3 eV where the measured activation energy is under 0.09, so a high one doesn't show that the real capture is slow."], "members": [{"member": "(+2/+1)", "note": "It lies on site 1 of In's 2 kinds (6 O at a mean 2.18 Å in the crystal) and site 2 of In's 2 kinds (6 O at a mean 2.19 Å in the crystal). Its own record has further notes. HSE06's rests on an extended curve.", "HSE06": 0.07, "DD-r²SCAN": 0.0, "HISS": 0.01}, {"member": "(+1/0)", "note": "It lies on site 1 of In's 2 kinds (6 O at a mean 2.18 Å in the crystal) and site 2 of In's 2 kinds (6 O at a mean 2.19 Å in the crystal). Its own record has further notes. HSE06's, DD-r²SCAN's and HISS's rest on an extended curve.", "HSE06": 0.0, "DD-r²SCAN": 0.02, "HISS": 0.0, "r²SCAN": 0.01}, {"member": "(0/-1)", "note": "It lies on site 1 of In's 2 kinds (6 O at a mean 2.18 Å in the crystal) and site 2 of In's 2 kinds (6 O at a mean 2.19 Å in the crystal). Its own record has further notes. HSE06's, DD-r²SCAN's, HISS's and r²SCAN's rest on an extended curve. In r²SCAN the carrier moves to other atoms on the way to the valence band, and the curves follow it.", "HSE06": 0.0, "DD-r²SCAN": 0.03, "HISS": 0.01, "r²SCAN": 0.03}], "agreement": {"margin": 0.03, "all methods": {"on_each_member's_sign": {"agree": 0, "disagree": 0, "too_close_to_tell": 3}, "on_each_pair's_order": {"agree": 0, "disagree": 0, "too_close_to_tell": 3}}, "DD-r²SCAN against HSE06": {"on_each_member's_sign": {"agree": 0, "disagree": 0, "too_close_to_tell": 3}, "on_each_pair's_order": {"agree": 0, "disagree": 0, "too_close_to_tell": 3}, "mean_difference": -0.00667, "mean_absolute_difference_as_percent_of_the_mean_size": null, "mean_absolute_difference_in_changes_between_members_as_percent_of_their_mean_size": 142.9}, "HISS against HSE06": {"on_each_member's_sign": {"agree": 0, "disagree": 0, "too_close_to_tell": 3}, "on_each_pair's_order": {"agree": 0, "disagree": 0, "too_close_to_tell": 3}, "mean_difference": -0.0167, "mean_absolute_difference_as_percent_of_the_mean_size": null, "mean_absolute_difference_in_changes_between_members_as_percent_of_their_mean_size": 100.0}, "r²SCAN against HSE06": {"on_each_member's_sign": {"agree": 0, "disagree": 0}, "on_each_pair's_order": {"agree": 0, "disagree": 0}, "mean_difference": 0.02, "mean_absolute_difference_as_percent_of_the_mean_size": null, "mean_absolute_difference_in_changes_between_members_as_percent_of_their_mean_size": null}}}]}